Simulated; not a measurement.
{"formula": "Rb2CaNpTe4", "space_group": "P2/m", "property": "relaxed structure and formation energy", "method": {"name": "r²SCAN+rVV10", "program": "dft", "known_error": "On compounds of Pa to Cm in our tests, with or without rVV10, it missed over 50 measured formation enthalpies by 0.07 to 0.08 eV per atom and 147 volumes by 2.2% on average."}, "notes": ["A learned potential took the relaxation's first steps, and DFT finished it. No distortion of lower symmetry was looked for, except any that an order of spins or orbitals brings, so the crystal may be unstable against one.", "The values with spin–orbit coupling rest on a further run, with no atom moved and the spins started along c. All the others leave it out. With Pa to Cm we haven't tested the coupling's effect on the formation energy against measurement, and it can differ much between functionals and between programs.", "The hull is built from a list of measured and predicted phases of these elements, in the same method. Most of those were relaxed by a learned potential and then loosely by DFT, which in a few left the potential's cell as it was.", "In our tests the cohesive energies of Th to Cm missed by up to 1 eV per atom.", "A label such as Rb1 counts that element's sites, in the structure's order.", "The formation energy is relative to bcc Rb, fcc Ca, α-Np and trigonal Te.", "Our list of phases has no other structure of this formula, so none was compared.", "A partly filled 5f shell has several states in r²SCAN, and a calculation can end in one that is up to 0.1 eV per atom above the lowest, with another gap and another ranking of the magnetic orders.", "The moments on neptunium are the spins alone, without the orbital moment, which opposes the spin and is usually as large or larger. The real moments on neptunium, and their order, may be quite different, or they may vanish.", "Neptunium has no stable isotope, so this crystal is radioactive.", "Its gap is called direct or indirect in the zone of the magnetic cell, which is twice as large as the crystal's primitive cell and folds its bands.", "Its two gaps alone don't show whether spin–orbit coupling has inverted the bands.", "r²SCAN+rVV10 can choose the wrong magnetic order, or give one to a crystal that really has none."], "caution": "Some of these results are doubtful; see the notes after them.", "values": {"formation_energy_eV_per_atom": -1.416, "energy_above_hull_meV_per_atom": 40, "cohesive_energy_eV_per_atom": 3.77, "band_gap_eV": 0.4, "gap_is_direct": false, "least_direct_gap_eV": 0.74, "density_g_per_cm3": 5.25, "volume_Å3_per_atom": 37.92, "magnetic_order": "antiferromagnetic", "kind_of_order_is_decided_in_this_method": true, "net_moment_μB_per_formula_unit": 0.0, "formation_energy_with_spin_orbit_eV_per_atom": -1.423, "band_gap_with_spin_orbit_eV": 0.55, "dimensions_of_bonding": 3, "is_polar": false, "nearest_neighbours_Å": {"Np–Te": 3.04, "Ca–Te": 3.17, "Rb–Te": 3.58}, "neighbours": {"Rb1": "6 Te (4 at 3.67 and 2 at 3.69 Å) [RbTe₆ octahedron, angles 77 to 103°]", "Rb2": "6 Te (2 at 3.58 and 4 at 3.61 Å) [RbTe₆ octahedron, angles 77 to 103°]", "Ca": "6 Te (2 at 3.17 and 4 at 3.18 Å) [CaTe₆ octahedron, angles 84 to 96°]", "Np": "6 Te (2 at 3.04 and 4 at 3.11 Å) [NpTe₆ octahedron, angles 86 to 94°]", "Te1": "1 Np at 3.04 Å, 2 Ca at 3.18 Å and 3 Rb (2 at 3.61 and 1 at 3.69 Å)", "Te2": "2 Np at 3.11 Å, 1 Ca at 3.17 Å and 3 Rb (1 at 3.58 and 2 at 3.67 Å)"}, "lowest_mixture_of_other_formulas": [{"formula": "RbNpTe2", "space_group": "R-3m", "share_of_atoms": 0.5, "formation_energy_eV_per_atom": -1.432, "structure_is_from": "Alexandria"}, {"formula": "CaTe", "space_group": "Fm-3m", "share_of_atoms": 0.25, "formation_energy_eV_per_atom": -1.927, "structure_is_from": "the Materials Project"}, {"formula": "Rb2Te2", "space_group": "Pbam", "share_of_atoms": 0.25, "formation_energy_eV_per_atom": -1.033, "structure_is_from": "the Materials Project"}], "energy_above_that_mixture_meV_per_atom": 40}, "structure": {"cell": {"a": 7.965, "b": 4.566, "c": 8.723, "beta": 107.03}, "sites": [["Rb", "1a", 0, 0, 0], ["Rb", "1e", 0.5, 0.5, 0], ["Ca", "1f", 0, 0.5, 0.5], ["Np", "1g", 0.5, 0, 0.5], ["Te", "2m", 0.2465, 0, 0.7013], ["Te", "2n", 0.2738, 0.5, 0.2994]], "relaxed_in": "r²SCAN+rVV10", "before_relaxation": {"source": "a calculated one from the Alexandria database", "space_group": "P2/m", "cell": {"a": 7.961, "b": 4.64, "c": 8.893, "beta": 107.38}, "sites": [["Rb", "1a", 0, 0, 0], ["Rb", "1e", 0.5, 0.5, 0], ["Ca", "1f", 0, 0.5, 0.5], ["Np", "1g", 0.5, 0, 0.5], ["Te", "2m", 0.247, 0, 0.6991], ["Te", "2n", 0.2787, 0.5, 0.3026]]}}, "notes_on_the_results": {"notes": ["Through its 6 Te, Ca shares edges with 2 Ca and 4 Np. Through its 6 Te, Np shares edges with 4 Ca and 2 Np. That count leaves out Rb.", "In r²SCAN+rVV10, a gap as narrow as this crystal's is often half the real one, or less."]}, "run_times": {"relaxation_and_ground_state": ["The learned potential PET-OMat, first guess at the structure, which DFT may not use (8 atoms): 7 s on 4 vCPUs (AMD EPYC).", "r²SCAN+rVV10 single point, 10 runs (8 atoms, spin-polarised): from 88 s (48 k-points, light settings) to 2.8 min (64 k-points, light settings) on 4 vCPUs (Intel Xeon), summing to 19 min.", "r²SCAN+rVV10 single point, 12 runs (spin-polarised): from 30 s (16 atoms, 18 k-points, light settings) to 3.5 min (32 atoms, 16 k-points, light settings) on 16 vCPUs (Intel Xeon), summing to 15 min.", "r²SCAN+rVV10 relaxation, 6 runs (spin-polarised): from 1.8 min (8 atoms, 140 k-points, 2 steps) to 13 min (16 atoms, 48 k-points, 9 steps) on 16 vCPUs (Intel Xeon), summing to 29 min.", "r²SCAN+rVV10 single point with band energies, 4 runs (16 atoms, spin-polarised): from 89 s (64 k-points, bands at 9 k-points) to 1.9 min (64 k-points, bands at 36 k-points) on 16 vCPUs (Intel Xeon), summing to 6.8 min.", "r²SCAN+rVV10+SOC single point with band energies, 2 runs (16 atoms, 24 k-points): 8.8 min (bands at 15 k-points) and 48 min (with a search for the band edges over many further k-points) on 16 vCPUs (Intel Xeon).", "Together these used 30 vCPU-hours."]}}